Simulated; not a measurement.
{"formula": "Y2Sn3Sb", "space_group": "I4_1/amd", "property": "relaxed structure and formation energy", "method": {"name": "r²SCAN", "program": "dft", "known_error": "On alloys and other crystals with few anions or none in our tests, it missed measured formation enthalpies by 0.05 eV per atom and volumes by 1.5% on average. Its competing phases and elements may have used any of our builds. Put on one zero, their energies agreed within 0.13 meV per atom in nine of ten, but about one magnetic run in fifty ended in another state."}, "notes": ["A learned potential took the relaxation's first steps, and DFT finished it. No distortion of lower symmetry was looked for, except any that an order of spins or orbitals brings, so the crystal may be unstable against one.", "The values with spin–orbit coupling rest on a further run, with no atom moved. All the others leave it out.", "The hull is built from a list of measured and predicted phases of these elements, in the same method. Most of those were relaxed by a learned potential and then loosely by DFT, which in a few left the potential's cell as it was.", "In our tests the cohesive energies of 22 transition metals missed by 0.4 eV per atom on average, and a compound carries its elements' errors in proportion.", "The states at the Fermi level are averaged over about 0.1 eV.", "A label such as Sn1 counts that element's sites, in the structure's order.", "Our list of phases has no other structure of this formula, so none was compared.", "r²SCAN puts grey tin, the reference for Sn, about 0.1 eV per atom too far below white tin, the metal (against the real difference in Mehl et al., arXiv:2010.07168). So a metal's formation energy can be about 0.1 eV too high for each Sn atom, as our fit to measured intermetallics also finds, with a wide scatter. That changes its energy above the hull only where elemental Sn is a competing phase."], "structure": {"origin_choice": 2, "cell": {"a": 4.353, "c": 33.82}, "sites": [["Y", "8e", 0, 0.25, 0.1973], ["Sn", "4a", 0, 0.75, 0.125], ["Sn", "8e", 0, 0.25, 0.0286], ["Sb", "4b", 0, 0.25, 0.375]], "relaxed_in": "r²SCAN", "before_relaxation": {"source": "a calculated one, made by putting other elements into a structure from the Materials Project or the Crystallography Open Database and relaxing it with the learned potential PET-OMat", "space_group": "I4_1/amd", "origin_choice": 2, "cell": {"a": 4.399, "c": 33.164}, "sites": [["Y", "8e", 0, 0.25, 0.1996], ["Sn", "4a", 0, 0.75, 0.125], ["Sn", "8e", 0, 0.25, 0.0304], ["Sb", "4b", 0, 0.25, 0.375]]}}, "values": {"formation_energy_eV_per_atom": -0.715, "energy_above_hull_meV_per_atom": 72, "cohesive_energy_eV_per_atom": 4.14, "band_gap_eV": 0.0, "states_at_fermi_level_per_eV_per_atom": 0.35, "unenhanced_sommerfeld_coefficient_mJ_per_K2_per_mol_of_atoms": 0.82, "density_g_per_cm3": 6.8, "volume_Å3_per_atom": 26.7, "magnetic_order": "none", "formation_energy_with_spin_orbit_eV_per_atom": -0.716, "band_gap_with_spin_orbit_eV": 0.0, "states_at_fermi_level_with_spin_orbit_per_eV_per_atom": 0.34, "dimensions_of_bonding": 3, "is_polar": false, "nearest_neighbours_Å": {"Sn–Sn": 2.91, "Sn–Sb": 3.08, "Y–Sn": 3.18}, "neighbours": {"Y": "8 Sn (4 at 3.18, 2 at 3.27 and 2 at 3.51 Å) and 2 Sb at 3.27 Å", "Sn1": "4 Sb at 3.08 Å and 4 Y at 3.27 Å", "Sn2": "2 Sn at 2.91 Å and 6 Y (4 at 3.18 and 2 at 3.51 Å)", "Sb": "4 Sn at 3.08 Å and 4 Y at 3.27 Å"}, "lowest_mixture_of_other_formulas": [{"formula": "Y2Sn5", "space_group": "Pmmn", "share_of_atoms": 0.583, "formation_energy_eV_per_atom": -0.549, "structure_is_by_analogy": true}, {"formula": "YSb", "space_group": "Fm-3m", "share_of_atoms": 0.333, "formation_energy_eV_per_atom": -1.399, "structure_is_from": "the Materials Project"}, {"formula": "Sn", "share_of_atoms": 0.083}], "energy_above_that_mixture_meV_per_atom": 72}, "notes_on_the_results": {"notes": ["The formation energy is relative to hcp Y (ferromagnetic in r²SCAN, unlike the real metal; the moments lower that metal by about 40 meV per Y atom), grey Sn and rhombohedral Sb.", "No lower state came from starting with parallel spins."]}, "run_times": {"relaxation_and_ground_state": ["The learned potential PET-MAD, first guess at the structure, which DFT may not use (12 atoms): 15 s on 4 vCPUs (Intel Xeon).", "r²SCAN single point, 5 runs (12 atoms): from 12 s (128 k-points, light settings) to 21 s (256 k-points) on 4 vCPUs (AMD EPYC), summing to 84 s.", "r²SCAN relaxation (12 atoms, 144 k-points, 6 steps): 15 s on 16 vCPUs (AMD EPYC).", "r²SCAN single point with band energies (12 atoms, 243 k-points, bands at 91 k-points): 12 s on 16 vCPUs (AMD EPYC).", "r²SCAN single point with density of states (12 atoms, 81 k-points, 648-point k-mesh for the density of states): 12 s on 16 vCPUs (AMD EPYC).", "r²SCAN+SOC single point with density of states (12 atoms, 81 k-points, 648-point k-mesh for the density of states): 29 s on 16 vCPUs (AMD EPYC).", "Together these used 25 vCPU-minutes."]}}